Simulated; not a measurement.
{"formula": "Ba2SnTe2Se2", "space_group": "P2_1/m", "property": "surface energy and band edges", "of": {"face": "(0 1 0)", "termination": "Se, with Ba2SnTe2 at 1.90 Å beneath it as cut"}, "method": {"name": "r²SCAN+rVV10 on a slab, with HSE06 for the band edges that are marked so", "program": "dft", "known_error": "In our tests on ten faces, ionisation energies were on average 0.4 eV off in HSE06 and 0.8 in r²SCAN, and up to 1.1 and 1.7 too low (MgO), and seven faces' affinities 0.3 and 0.4 eV off on average, and up to 0.9 and 1.2; the surface energy is untested."}, "notes": ["The cut isn't flat, but goes round some atoms.", "The cut breaks 5.9 Ba–Se (3.32 to 3.34 Å) and 5.9 Ba–Te (3.90 Å) bonds per nm², for the two new faces together.", "The slab is bare and stoichiometric. A learned potential (PET-OMat) chose its cut and starting positions, from which r²SCAN+rVV10 relaxed it, with its middle held. A reconstruction may have been missed.", "The remaining notes are on the crystal's structure and ground state.", "Without spin–orbit coupling, a narrow gap in r²SCAN+rVV10 of a compound of Sb, Te, Hg or Tl can be too wide as well as too narrow.", "With spin–orbit coupling a gap in r²SCAN+rVV10 is usually too narrow, so it needn't be nearer the real one than the gap without."], "structure": {"cell": {"a": 7.681, "b": 7.309, "c": 9.209, "beta": 107.44}, "sites": [["Ba", "2e", 0.2125, 0.25, 0.0498], ["Ba", "2e", 0.226, 0.25, 0.5604], ["Sn", "2e", 0.7702, 0.25, 0.6898], ["Te", "2e", 0.5894, 0.25, 0.3868], ["Te", "2e", 0.6021, 0.25, 0.9112], ["Se", "4f", 0.0012, 0.0105, 0.2528]], "relaxed_in": "r²SCAN+rVV10", "starting_structure": "a guess, made by putting other elements into another crystal's structure, and relaxing or resizing it with learned potentials", "slab": {"atoms": 42, "thickness_A": 21.9, "surface_cell": {"a": 7.68, "b": 9.21, "gamma": 107.4}}}, "values": {"surface_energy_J_per_m2": 0.39, "ionisation_energy_eV": 5.35, "electron_affinity_eV": 4.32, "ionisation_energy_hse06_eV": 5.55, "electron_affinity_hse06_eV": 4.11, "gap_at_face_eV": 1.03, "tensile_surface_stress_averaged_over_directions_N_per_m": 0.0, "outer_atoms_move_out_from_slab_middle_A": {"Se": -0.09}}, "ground_state": {"method": "r²SCAN+rVV10", "program": "dft", "energy_above_hull_meV_per_atom": 0, "magnetic_order": "none"}, "notes_on_the_results": {"notes": ["The values leave out spin–orbit coupling, which takes the crystal's gap from 1.03 to 0.93 eV, and can move both band edges."]}, "run_times": {"this_property": ["The learned potential PET-OMat, first guess at the structure, which DFT may not use (14 atoms): 9 s on 4 vCPUs (AMD EPYC).", "The learned potential PET-OMat, screening and relaxations of candidate slabs, 3 runs (at most 128 atoms): from 48 s (1 face) to 4.0 min (14 faces) on 16 vCPUs, summing to 5.7 min.", "r²SCAN+rVV10 relaxation in a fixed cell, 6 runs (cell with vacuum): from 22 s (28 atoms, 6 k-points, 5 steps) to 39 s (42 atoms, 9 k-points, 4 steps) on 16 vCPUs, summing to 3.2 min.", "r²SCAN+rVV10 single point, 7 runs (cell with vacuum): from 9 s (28 atoms, 9 k-points) to 23 s (42 atoms, 9 k-points) on 16 vCPUs, summing to 2.0 min.", "r²SCAN+rVV10 single point, 5 runs: from 14 s (14 atoms, 3×3×3 k-mesh) to 31 s (28 atoms, 4 k-points, cell with vacuum) on 4 vCPUs, summing to 2.0 min.", "r²SCAN+rVV10 single point with band energies, 3 runs (42 atoms, cell with vacuum): from 51 s (9 k-points, bands at 17 k-points) to 61 s (6 k-points, bands at 14 k-points) on 16 vCPUs (AMD EPYC), summing to 2.8 min.", "r²SCAN+rVV10 single point with band energies, 2 runs (14 atoms, bands at 1 k-point): 15 s (18 k-points) and 26 s (36 k-points) on 4 vCPUs (Intel Xeon).", "HSE06 single point with band energies (14 atoms, 36 k-points, bands at 1 k-point): 18 s on 32 vCPUs (AMD EPYC).", "HSE06 single point, 3 runs (28 atoms, 4 k-points, cell with vacuum): 42 to 65 s each on 16 vCPUs (AMD EPYC), summing to 2.6 min.", "Together these used 4.7 vCPU-hours.", "These runs were for 3 cuts of its faces together."]}}